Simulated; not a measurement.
{"formula": "CaTi2IrO8", "space_group": "Cmmm", "property": "refractive index and optical absorption", "method": {"name": "r²SCAN by independent particles, moved to HSE06's gap, without excitons, local fields, phonons or spin–orbit coupling", "program": "dft", "known_error": "We have no test on magnets, and in our tests on 54 other crystals with direct gaps over 1.2 eV, it missed the refractive index measured below the gap by 3% on average."}, "notes": ["Spin–orbit coupling, which is left out, may change the gap and this spectrum.", "The onsets share the error of HSE06's gap. In our one test on a magnet of a 4d or 5d metal HSE06's gap was about 2 eV wider than the measured one, and in 44 magnetic insulators of 3d metals it missed by 0.7 eV on average.", "The remaining notes are on the crystal's structure and ground state.", "The ground state's two gaps alone don't show whether spin–orbit coupling has inverted the bands.", "The magnetic orders were compared without spin–orbit coupling, which is strong on Ir, and can change which is lowest.", "r²SCAN can choose the wrong magnetic order, or give one to a crystal that really has none."], "caution": "Some of these results are doubtful; see the notes after them.", "values": {"refractive_index_at_long_wavelengths": 3.16, "electronic_permittivity": 9.97, "refractive_index_at_589_nm": 3.26, "refractive_index_at_589_nm_by_polarisation": {"along a": 2.76, "along b": 4.15, "along c": 2.97}, "birefringence_at_long_wavelengths": 0.87, "birefringence_at_589_nm": 1.386, "abbe_number": null, "onset_of_direct_absorption_at_1_per_μm_eV": 1.39, "onset_above_band_gap_eV": 0.21, "onset_of_direct_absorption_at_10_per_μm_eV": 1.43, "direct_absorption_at_589_nm_per_μm": 42, "efficiency_of_an_ideal_solar_cell_0.5_μm_thick_by_direct_absorption_percent": 27.6}, "structure": {"cell": {"a": 6.522, "b": 6.732, "c": 6.237}, "sites": [["Ca", "2a", 0, 0, 0], ["Ti", "4l", 0, 0.5, 0.2387], ["Ir", "2d", 0, 0, 0.5], ["O", "4i", 0, 0.3254, 0], ["O", "4j", 0, 0.2896, 0.5], ["O", "8o", 0.2107, 0, 0.2874]], "relaxed_in": "r²SCAN", "starting_structure": "a calculated one from the Alexandria database"}, "ground_state": {"method": "r²SCAN", "program": "dft", "energy_above_hull_meV_per_atom": 105, "magnetic_order": "antiferromagnetic"}, "notes_on_the_results": {"notes": ["Every transition is moved up by 1.08 eV, which makes the least direct gap 1.31 eV, as in HSE06. The band gap in HSE06 is 1.18 eV, and without phonons nothing is absorbed between the two.", "The transition across r²SCAN's least direct gap is forbidden or nearly so: its Kane energy 2|p|²/m is under 0.01 eV. No transition at that point up to 3.0 eV higher has a mean Kane energy of 1 eV.", "Some polarisation reaches 1 per μm at 1.39 eV, and at 1.65 eV all of them do, a spread of 0.26 eV. By axis, it is first reached at 1.39 eV along a, 1.39 eV along b and 1.65 eV along c.", "Up to 8 eV, the mean ε₂, smoothed by 0.1 eV, has 5 peaks, of which the lowest in energy and the most prominent are 10 at 1.6 eV, 12 at 2.1 eV, 7.5 at 3.1 eV and 5.7 at 6.3 eV.", "Light of 589 nm lies above the direct gap, so the index there is the real part of a complex one, which we haven't tested and which can change fast with the wavelength. The mean index doesn't rise from 656 nm to 486, where it is 3.17 and 2.05, so it has no Abbe number.", "Sunlight (AM1.5G) offers 40.9 mA/cm² above the band gap of 1.18 eV, of which a film 500 nm thick on a mirror, with no reflection at its front, absorbs 33.9 by direct transitions. With only the radiative loss of a perfect absorber with that gap, a film's efficiency would be 27.6%. That is as uncertain as the absorption near the edge.", "The shift exceeds the gap that it corrects, so the strength of the absorption near the edge is uncertain. Where that absorption is strong, the index is uncertain too, even at long wavelengths. In a magnet one shift for all transitions is crude, and those within an ion's own shell, which colour many such crystals, are missing. If p, d or f levels of Ir form a band edge, spin–orbit coupling mixes them, which can brighten a weak or forbidden transition, though not one that parity forbids, and can shrink the spread between polarisations.", "HSE06 can hold up moments and open a false gap in a compound of a 4d or 5d metal that is really a metal, as many ruthenates and molybdates are.", "The remaining notes are on the crystal's structure and ground state.", "Without a U, the gap in r²SCAN of a compound with moments on an open d shell can be several times too narrow."]}, "run_times": {"this_property": ["HSE06 single point with band energies (24 atoms, 32 k-points, bands at 6 k-points, spin-polarised): 64 s on 16 vCPUs (AMD EPYC).", "r²SCAN single point with independent-particle optics (24 atoms, 384 k-points, 203 bands, k·p interpolation between the k-points, spin-polarised): 2.3 min on 16 vCPUs (AMD EPYC).", "r²SCAN single point with independent-particle optics (24 atoms, 384 k-points, 1 k-point for the optics, 68 empty bands, spin-polarised): 42 s on 16 vCPUs (AMD EPYC).", "Together these used 65 vCPU-minutes."]}}